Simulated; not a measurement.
{"series": "Capture at the (-1/-2) level of Mg on a cation's site, in several hosts", "what_changes": "the host", "about": "These values are gathered from the members' own records, and the series may have further members that aren't given here. A pair of members is compared in the methods that have both. The methods disagree on it if two put it in opposite orders, each by more than any stated margin, and it's otherwise too close to tell if one is within that margin. Signs are counted likewise. A percentage is null where the mean size is within the margin. Agreement between methods doesn't show that they're right.", "quantities": [{"quantity": "the level above the valence band, in eV", "methods_and_checks": ["DFT, in supercells of 120 to 224 sites, with the screened hybrid HSE06, r²SCAN with 1/ε∞ of exact exchange (DD-r²SCAN), the middle-range hybrid HISS and plain r²SCAN. Each has its own band edges and its own curves, along the line between the two charges' minima. A small v is a vacancy. HSE06's levels passed their lab check, missing 55 measured ones, mostly in Si, Ge and GaN, by 0.13 eV on average (10% of the gap), while HISS's and r²SCAN's failed it. HSE06's differences within a host missed by 0.14 eV, nearly their own mean size, its only three in oxides were about 0.4 eV too shallow, and no gate oxide or silicon nitride was checked."], "members": [{"member": "Mg_Sn in rutile SnO₂", "note": "Its own record has further notes.", "HISS": 1.89, "r²SCAN": 0.59}, {"member": "Mg_Ti in tetragonal SrTiO₃", "note": "-1 is never the stable charge. Its own record has further notes."}, {"member": "Mg_Ti in rutile TiO₂", "note": "-1 is never the stable charge. Its own record has further notes.", "HISS": 0.87}, {"member": "Mg_Ti in anatase TiO₂", "note": "-1 is never the stable charge.", "DD-r²SCAN": 1.15, "HISS": 1.57}, {"member": "Mg_Zr in monoclinic ZrO₂", "note": "-1 is never the stable charge.", "DD-r²SCAN": 1.48, "HISS": 1.63, "r²SCAN": 0.36}, {"member": "Mg_Ge in quartz-type GeO₂", "note": "Its own record has further notes.", "DD-r²SCAN": 4.21, "HISS": 3.58, "r²SCAN": 2.13}, {"member": "Mg_Hf in Hf₀.₅Zr₀.₅O₂ in hafnia's polar orthorhombic form, with Hf and Zr in alternate (001) planes", "note": "-1 is never the stable charge.", "DD-r²SCAN": 1.52, "HISS": 1.67}, {"member": "Mg_Hf in monoclinic HfO₂", "note": "-1 is never the stable charge.", "DD-r²SCAN": 1.56}, {"member": "Mg_Si in β-Si₃N₄", "HISS": 1.89, "r²SCAN": 0.9}, {"member": "Mg_Hf in polar orthorhombic HfO₂", "note": "-1 is never the stable charge.", "HISS": 1.71}, {"member": "Mg_Si in α-quartz SiO₂", "note": "Its own record has further notes.", "DD-r²SCAN": 4.88, "HISS": 3.7, "r²SCAN": 2.44}]}, {"quantity": "the mean of the two charges' relaxation energies, in eV", "methods_and_checks": ["DFT, in supercells of 120 to 224 sites, with the screened hybrid HSE06, r²SCAN with 1/ε∞ of exact exchange (DD-r²SCAN), the middle-range hybrid HISS and plain r²SCAN. Each has its own band edges and its own curves, along the line between the two charges' minima. A small v is a vacancy. These missed their lab check: 20 in HSE06, mostly in GaN, were too large by 0.17 eV on average (53% of their mean), as an offset and not a factor, though changes within a host were good to 28%."], "members": [{"member": "Mg_Sn in rutile SnO₂", "note": "Its own record has further notes. r²SCAN's rests on an extended curve.", "DD-r²SCAN": 1.24, "HISS": 1.41, "r²SCAN": 0.39}, {"member": "Mg_Ti in tetragonal SrTiO₃", "note": "-1 is never the stable charge. Its own record has further notes. HSE06's rests on an extended curve."}, {"member": "Mg_Ti in rutile TiO₂", "note": "-1 is never the stable charge. Its own record has further notes. HSE06's, DD-r²SCAN's and HISS's rest on an extended curve.", "DD-r²SCAN": 1.37, "HISS": 1.67}, {"member": "Mg_Ti in anatase TiO₂", "note": "-1 is never the stable charge. HSE06's, DD-r²SCAN's and r²SCAN's rest on an extended curve.", "DD-r²SCAN": 1.45, "HISS": 1.7, "r²SCAN": 1.04}, {"member": "Mg_Zr in monoclinic ZrO₂", "note": "-1 is never the stable charge. HSE06's, DD-r²SCAN's and r²SCAN's rest on an extended curve.", "DD-r²SCAN": 1.4, "HISS": 1.54}, {"member": "Mg_Ge in quartz-type GeO₂", "note": "Its own record has further notes.", "DD-r²SCAN": 1.41, "HISS": 1.41, "r²SCAN": 0.79}, {"member": "Mg_Hf in Hf₀.₅Zr₀.₅O₂ in hafnia's polar orthorhombic form, with Hf and Zr in alternate (001) planes", "note": "-1 is never the stable charge. HSE06's, DD-r²SCAN's and r²SCAN's rest on an extended curve.", "DD-r²SCAN": 1.42, "HISS": 1.55}, {"member": "Mg_Hf in monoclinic HfO₂", "note": "-1 is never the stable charge. HSE06's, DD-r²SCAN's and r²SCAN's rest on an extended curve.", "DD-r²SCAN": 1.4, "HISS": 1.51}, {"member": "Mg_Si in β-Si₃N₄", "note": "r²SCAN's rests on an extended curve.", "DD-r²SCAN": 0.95, "HISS": 1.01, "r²SCAN": 0.67}, {"member": "Mg_Hf in polar orthorhombic HfO₂", "note": "-1 is never the stable charge. HSE06's and r²SCAN's rest on an extended curve.", "DD-r²SCAN": 1.4, "HISS": 1.53}, {"member": "Mg_Si in α-quartz SiO₂", "note": "Its own record has further notes.", "DD-r²SCAN": 1.62, "HISS": 1.5, "r²SCAN": 0.67}]}, {"quantity": "the classical barrier to capturing an electron, in eV, where the level is in the gap and the curves give one under 2.5", "methods_and_checks": ["DFT, in supercells of 120 to 224 sites, with the screened hybrid HSE06, r²SCAN with 1/ε∞ of exact exchange (DD-r²SCAN), the middle-range hybrid HISS and plain r²SCAN. Each has its own band edges and its own curves, along the line between the two charges' minima. A small v is a vacancy. These missed their lab check: half of 16 in HSE06 were 0.12 to 2.3 eV where the measured activation energy is under 0.09, so a high one doesn't show that the real capture is slow."], "members": [{"member": "Mg_Sn in rutile SnO₂", "note": "Its own record has further notes.", "HISS": 0.09}, {"member": "Mg_Ti in tetragonal SrTiO₃", "note": "-1 is never the stable charge. Its own record has further notes."}, {"member": "Mg_Ti in rutile TiO₂", "note": "-1 is never the stable charge. Its own record has further notes."}, {"member": "Mg_Ti in anatase TiO₂", "note": "-1 is never the stable charge."}, {"member": "Mg_Zr in monoclinic ZrO₂", "note": "-1 is never the stable charge."}, {"member": "Mg_Ge in quartz-type GeO₂", "note": "Its own record has further notes."}, {"member": "Mg_Hf in Hf₀.₅Zr₀.₅O₂ in hafnia's polar orthorhombic form, with Hf and Zr in alternate (001) planes", "note": "-1 is never the stable charge."}, {"member": "Mg_Hf in monoclinic HfO₂", "note": "-1 is never the stable charge."}, {"member": "Mg_Si in β-Si₃N₄", "note": "HSE06's is over 2.5."}, {"member": "Mg_Hf in polar orthorhombic HfO₂", "note": "-1 is never the stable charge."}, {"member": "Mg_Si in α-quartz SiO₂", "note": "Its own record has further notes."}]}, {"quantity": "the classical barrier to capturing a hole, in eV, where the level is in the gap and the curves give one under 2.5", "methods_and_checks": ["DFT, in supercells of 120 to 224 sites, with the screened hybrid HSE06, r²SCAN with 1/ε∞ of exact exchange (DD-r²SCAN), the middle-range hybrid HISS and plain r²SCAN. Each has its own band edges and its own curves, along the line between the two charges' minima. A small v is a vacancy. These missed their lab check: half of 16 in HSE06 were 0.12 to 2.3 eV where the measured activation energy is under 0.09, so a high one doesn't show that the real capture is slow."], "members": [{"member": "Mg_Sn in rutile SnO₂", "note": "Its own record has further notes. DD-r²SCAN's, HISS's and r²SCAN's rest on an extended curve. In HSE06 the carrier moves to other atoms on the way to the valence band, and the curves follow it.", "HISS": 0.06, "r²SCAN": 0.03}, {"member": "Mg_Ti in tetragonal SrTiO₃", "note": "-1 is never the stable charge. Its own record has further notes. HSE06's rests on an extended curve."}, {"member": "Mg_Ti in rutile TiO₂", "note": "-1 is never the stable charge. Its own record has further notes. HSE06's, DD-r²SCAN's and HISS's rest on an extended curve."}, {"member": "Mg_Ti in anatase TiO₂", "note": "-1 is never the stable charge. HSE06's, DD-r²SCAN's, HISS's and r²SCAN's rest on an extended curve.", "DD-r²SCAN": 0.01, "HISS": 0.0}, {"member": "Mg_Zr in monoclinic ZrO₂", "note": "-1 is never the stable charge. HSE06's, DD-r²SCAN's, HISS's and r²SCAN's rest on an extended curve.", "DD-r²SCAN": 0.01, "HISS": 0.0, "r²SCAN": 0.03}, {"member": "Mg_Ge in quartz-type GeO₂", "note": "Its own record has further notes. HSE06's is not found, as the level stops moving. r²SCAN's rests on an extended curve. In HSE06 the carrier moves to other atoms on the way to the valence band, and the curves follow it."}, {"member": "Mg_Hf in Hf₀.₅Zr₀.₅O₂ in hafnia's polar orthorhombic form, with Hf and Zr in alternate (001) planes", "note": "-1 is never the stable charge. HSE06's, DD-r²SCAN's, HISS's and r²SCAN's rest on an extended curve.", "DD-r²SCAN": 0.01, "HISS": 0.01, "r²SCAN": 0.06}, {"member": "Mg_Hf in monoclinic HfO₂", "note": "-1 is never the stable charge. HSE06's, DD-r²SCAN's, HISS's and r²SCAN's rest on an extended curve.", "DD-r²SCAN": 0.01, "HISS": 0.0, "r²SCAN": 0.01}, {"member": "Mg_Si in β-Si₃N₄", "note": "HSE06's, DD-r²SCAN's, HISS's and r²SCAN's rest on an extended curve.", "r²SCAN": 0.05}, {"member": "Mg_Hf in polar orthorhombic HfO₂", "note": "-1 is never the stable charge. HSE06's, DD-r²SCAN's, HISS's and r²SCAN's rest on an extended curve.", "DD-r²SCAN": 0.01, "HISS": 0.01, "r²SCAN": 0.05}, {"member": "Mg_Si in α-quartz SiO₂", "note": "Its own record has further notes. HSE06's is not found, as the level stops moving. HISS's and r²SCAN's rest on an extended curve. In HSE06 the carrier moves to other atoms on the way to the valence band, and the curves follow it."}]}]}